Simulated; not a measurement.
{"formula": "Ag2BeSnSe4", "space_group": "I-4", "property": "point defect", "of": {"defect": "Li on Be's site"}, "method": {"name": "HSE06 supercell at one k-point, with the atoms held where r²SCAN+rVV10 left them after a search in PBEsol, and corrected for its size", "program": "VASP 6.6.1, with our DFT code for the band gap and the permittivities, our DFT code for the step to the valence-band top, and pydefect 0.10.1 for the correction", "known_error": "Only two deep acceptors' levels were checked, which were 0.06 and 0.13 eV deeper than measured. Any check of this hybrid's levels against measurement, here or in the notes, used r²SCAN's step from the supercell's highest filled level to the valence-band top. None was repeated with the hybrid's own step, which is used here. That step is calculated in our DFT code, and is taken to be the same in VASP."}, "notes": ["Charges from +1 to −1 were calculated, in a supercell of 48 atoms whose images lie 10.9 Å apart. There, at one mean-value k-point, away from Γ, VASP relaxed seven defect structures with PBEsol, and then, with r²SCAN+rVV10, the best at each charge that the defect held. A relaxation stops, often at its first step in the second functional, once it is predicted to gain under 4 meV more in the first or 8 meV in the second, and that gain is counted. One that runs out of steps may have up to 50 meV left. The size correction (after Kumagai and Oba) uses a static permittivity of 10.9 to 11.1 by axis.", "Only the nearest neighbours are listed, so longer bonds may be left out.", "The remaining notes are on the crystal's structure and ground state.", "r²SCAN+rVV10 puts Cu's and Ag's filled d levels too high, so such a compound's gap is typically 0.6 to 1.1 eV too narrow, and can close."], "caution": "Some of these results are doubtful; see the notes after them.", "structure": {"cell": {"a": 5.965, "c": 10.844}, "sites": [["Ag", "2a", 0, 0, 0], ["Ag", "2c", 0, 0.5, 0.25], ["Be", "2b", 0, 0, 0.5], ["Sn", "2d", 0, 0.5, 0.75], ["Se", "8g", 0.2159, 0.227, 0.6127]], "relaxed_in": "r²SCAN+rVV10", "starting_structure": "a calculated one from the Alexandria database"}, "values": {"host_band_gap_eV": 1.43, "stable_charges": [0, -1], "transition_levels": [{"charges": "0/-1", "above_valence_band_eV": null, "below_conduction_band_eV": null}]}, "ground_state": {"method": "r²SCAN+rVV10", "program": "our DFT code", "energy_above_hull_meV_per_atom": 15, "magnetic_order": "none"}, "notes_on_the_results": {"notes": ["VASP then ran HSE06 on three of the defect's structures and on the perfect cell, with the atoms held. Those are the states that were stable in r²SCAN or might become so, and the hybrid hasn't tested any other charge. The valence-band top is the perfect cell's highest level, moved by HSE06's own step from its k-point to the true top, and the gap of 1.4 eV is HSE06's by our DFT code. These values leave out spin–orbit coupling, which narrows the ground state's gap by 0.04 eV. The step from the perfect cell's highest filled level to the valence-band top is 0.19 eV, by two HSE06 runs in our DFT code on r²SCAN+rVV10's structures: the perfect supercell at its one k-point, and the crystal's own cell on a k-mesh. Having only one k-point shifts that level, usually downwards through the exact exchange, and counting the step from it cancels that error.", "A carrier is widely spread in the hybrid. In so small a cell its exchange with itself and the size correction then make its level too deep, so that isn't settled. In our tests such acceptors came out 0.15 to 0.35 eV deeper than measured.", "As the Fermi level rises through the gap, the defect's charge goes from 0 to −1. (0/−1) isn't settled, and came out 0.14 eV above the valence-band top and 1.30 eV below the conduction-band bottom. No positive state was found to be stable in the gap (though the crossing (+1/0) lies only 0.08 eV inside the valence band).", "At a charge of −1, it has 4 Se at 2.43 Å, where Be had 4 Se at 2.23 Å. At a charge of 0, with one unpaired electron and 57% of the atoms' spin on five Se and two Ag, it has 4 Se at 2.43 to 2.45 Å, where Be had 4 Se at 2.23 Å.", "At a charge of 0 a carrier has a wide orbital, which in so small a cell gains up to 0.11 eV too much by exchange with itself, so it may be bound that much less."]}, "run_times": {"this_property": ["Our DFT code, r²SCAN single point, 2 runs (8 atoms): 10 s (4×4×4 k-mesh) and 19 s (200 k-points) on 4 vCPUs (AMD EPYC).", "Our DFT code, r²SCAN single point with band energies, 3 runs (8 atoms): from 12 s (5×5×5 k-mesh, bands at 4 k-points) to 32 s (128 k-points, bands at 97 k-points) on 4 vCPUs (AMD EPYC), summing to 59 s.", "Our DFT code, HSE06 single point with band energies (8 atoms, 75 k-points, bands at 2 k-points): 68 s on 16 vCPUs (AMD EPYC).", "Our DFT code, r²SCAN DFPT Γ-point phonons, permittivity and Born charges with their ground state (8 atoms, 128 k-points, 9×9×9 k-mesh for the density and further k-points of its own for the field's response): 1.9 min on 16 vCPUs (AMD EPYC).", "pydefect, finite-size charge corrections, 9 runs: 2 to 3 s each on 4 vCPUs, summing to 20 s.", "Our DFT code, HSE06 single point of the perfect supercell for the step to the valence-band top (48 atoms, 1 k-point): 26 s on 16 vCPUs (Intel Xeon).", "Our DFT code, HSE06 single point with band edges for the step to the valence-band top (8 atoms, 125 k-points): 14 s on 16 vCPUs (Intel Xeon).", "Its runs, timed or not, include those on the perfect crystal, and the semilocal search for the defect's structures."]}}